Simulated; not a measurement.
{"material": "amorphous Al₂Zr₂O₇ on Si", "family": "amorphous insulators on silicon, germanium and other cubic channels", "design": {"channel": "Si", "host": "Al", "guest": "Zr", "share": 0.5, "nitrogen": 0}, "what": "one cell of amorphous Al₂Zr₂O₇", "formula": "Al20Zr20O70", "method": "Quenched from the melt with the learned potential PET-MAD, which also gave the vibrations, and relaxed with its cell in r²SCAN (our DFT code). The gap with vibrations is from one snapshot, so its difference from the gap at rest is noisy. A gap is at Γ. It passes over one filled level for every 20 anions, and up to as many empty ones that are spread over fewer than ten atoms. The optical permittivity is from r²SCAN in VASP.", "check_against_measurements": {"summary": "This method failed its check, against internal photoemission from one group on 12 channels and photoemission from seven groups on silicon. Between channels, a change in the insulator's conduction edge over the channel's valence edge was 0.68 eV off (root mean square), where 0.5 was allowed and predicting no change gives 0.70. A change of insulator was 0.69 eV off for electrons, against 0.64, and 0.87 for holes, against 0.92. Without silica, both were about twice as far off as predicting no change. Against internal photoemission, the conduction edges of insulators other than silica lay 0.5 eV too low on silicon, on average, and 0.5 eV too high on germanium. Barriers for holes were 0.7 eV too high on average, and Al₂O₃'s and HfO₂'s on silicon 0.9 to 2.3 eV too high. Nine of the alloy channels weren't compared, SiGe among them. The channel's gap, which the barrier for electrons subtracts, is unchecked, as are the density, the permittivity and the bonds.", "properties": {}}, "caveats": ["By our own rule, a cell is partly crystallised if its cations' strongest Bragg peak is over half a perfect crystal's. Glassy ones have 0.15 to 0.4 of it, and some lie between.", "The hybrid's gaps of these glasses can miss those of real films by about 2 eV either way. Silica's is 9.9 eV against a measured 8.9 (Afanas'ev and Stesmans, 2000)."], "quench_ps": 14.7, "partly_crystallised": false, "density_g_cm3": 4.076, "optical_permittivity_zz": 3.495, "gap_ev": {"r2scan": 4.51, "hse06": 5.62, "dielectric_dependent_pbe0": 6.733, "dielectric_dependent_pbe0_with_vibrations": 6.335}, "cations": {"Al": {"anions_around": 4.4, "median_bond_angstrom": 1.797}, "Zr": {"anions_around": 6.15, "median_bond_angstrom": 2.113}}, "largest_force_left_ev_angstrom": 0.03, "structure_from_learned_potential": {"lattice_angstrom": [[11.257, 0.0, 0.0], [0.0, 11.257, 0.0], [0.0, 0.0, 11.257]], "sites_fractional": [["Al", 0.7936, 0.9108, 0.5723], ["O", 0.6763, 0.4559, 0.4927], ["O", 0.5721, 0.2704, 0.6017], ["Al", 0.8284, 0.47, 0.0856], ["O", 0.922, 0.3531, 0.4664], ["O", 0.0047, 0.4905, 0.2935], ["O", 0.1511, 0.2972, 0.1759], ["Zr", 0.2924, 0.1737, 0.0504], ["O", 0.67, 0.8956, 0.6899], ["O", 0.7027, 0.0253, 0.2253], ["O", 0.9454, 0.2228, 0.2524], ["O", 0.5981, 0.287, 0.1625], ["O", 0.3354, 0.7156, 0.7014], ["O", 0.4838, 0.8986, 0.8116], ["Zr", 0.7727, 0.8624, 0.3009], ["Al", 0.5503, 0.9743, 0.2183], ["Zr", 0.9669, 0.7198, 0.5257], ["O", 0.1618, 0.2682, 0.9622], ["Al", 0.4136, 0.8896, 0.9577], ["Zr", 0.0053, 0.2315, 0.0835], ["O", 0.0511, 0.9274, 0.782], ["Al", 0.1826, 0.2879, 0.6499], ["Al", 0.2437, 0.4284, 0.1705], ["O", 0.2802, 0.7968, 0.9523], ["Zr", 0.7534, 0.2151, 0.2326], ["O", 0.2304, 0.3988, 0.7633], ["O", 0.4718, 0.3432, 0.3832], ["O", 0.6105, 0.5522, 0.1124], ["O", 0.8801, 0.8055, 0.6688], ["Zr", 0.1886, 0.7906, 0.7832], ["Zr", 0.3523, 0.5465, 0.7682], ["O", 0.9446, 0.8556, 0.2132], ["O", 0.1548, 0.3944, 0.5292], ["O", 0.5679, 0.3535, 0.8312], ["Al", 0.448, 0.1786, 0.6118], ["Al", 0.8553, 0.3733, 0.8589], ["O", 0.1864, 0.5304, 0.067], ["Zr", 0.2656, 0.7532, 0.4996], ["O", 0.4429, 0.8224, 0.5309], ["O", 0.6639, 0.1233, 0.8597], ["O", 0.0165, 0.2637, 0.6492], ["Zr", 0.5425, 0.4202, 0.0124], ["Al", 0.255, 0.6787, 0.0614], ["O", 0.3784, 0.6762, 0.1527], ["O", 0.1211, 0.7436, 0.6205], ["Al", 0.288, 0.0681, 0.7883], ["Al", 0.608, 0.3186, 0.458], ["Zr", 0.5464, 0.7139, 0.139], ["Zr", 0.6208, 0.4398, 0.6804], ["O", 0.1695, 0.1486, 0.7365], ["Al", 0.825, 0.1077, 0.9484], ["O", 0.3075, 0.0298, 0.9377], ["O", 0.4483, 0.2335, 0.9861], ["Zr", 0.0157, 0.6609, 0.2468], ["Zr", 0.62, 0.7611, 0.8135], ["Al", 0.5304, 0.2046, 0.8592], ["O", 0.6994, 0.2188, 0.395], ["Zr", 0.2684, 0.0526, 0.3198], ["O", 0.283, 0.9369, 0.704], ["O", 0.9574, 0.3937, 0.0092], ["O", 0.7908, 0.4114, 0.2275], ["O", 0.0986, 0.7055, 0.3984], ["O", 0.9129, 0.5535, 0.5601], ["O", 0.1382, 0.7509, 0.1404], ["O", 0.7334, 0.7886, 0.1306], ["O", 0.4202, 0.5199, 0.9251], ["O", 0.4867, 0.0317, 0.577], ["O", 0.5796, 0.8279, 0.2878], ["O", 0.4215, 0.1485, 0.7632], ["O", 0.4617, 0.0198, 0.34], ["O", 0.8104, 0.2088, 0.0604], ["O", 0.5291, 0.7569, 0.9655], ["Zr", 0.0784, 0.3228, 0.3635], ["O", 0.8917, 0.8722, 0.4521], ["O", 0.9014, 0.2126, 0.8518], ["Zr", 0.0594, 0.9126, 0.0968], ["Zr", 0.3281, 0.4294, 0.4774], ["O", 0.8552, 0.6696, 0.3519], ["O", 0.8957, 0.6113, 0.0963], ["O", 0.7429, 0.4328, 0.9581], ["O", 0.3921, 0.3988, 0.137], ["O", 0.6824, 0.9196, 0.4593], ["O", 0.3312, 0.6036, 0.4549], ["O", 0.974, 0.0595, 0.0228], ["O", 0.5892, 0.6066, 0.7423], ["O", 0.7918, 0.3847, 0.7084], ["O", 0.8313, 0.9827, 0.8546], ["O", 0.248, 0.8993, 0.3974], ["Al", 0.841, 0.7405, 0.0301], ["Al", 0.7199, 0.0293, 0.7506], ["O", 0.2366, 0.4282, 0.3236], ["O", 0.1813, 0.6125, 0.8454], ["O", 0.1853, 0.0368, 0.1548], ["O", 0.4345, 0.4666, 0.6309], ["Al", 0.5265, 0.9303, 0.4521], ["O", 0.1631, 0.167, 0.3963], ["Al", 0.462, 0.2976, 0.2344], ["Al", 0.9345, 0.4046, 0.6263], ["Zr", 0.8329, 0.4858, 0.3896], ["Al", 0.4322, 0.9064, 0.6638], ["O", 0.3201, 0.2522, 0.57], ["O", 0.3668, 0.1764, 0.215], ["O", 0.474, 0.9399, 0.0919], ["O", 0.9816, 0.4485, 0.7876], ["Al", 0.91, 0.8485, 0.8212], ["O", 0.832, 0.0553, 0.6384], ["O", 0.7833, 0.748, 0.8827], ["Zr", 0.9875, 0.1088, 0.7321], ["Zr", 0.1192, 0.4469, 0.9002], ["O", 0.9726, 0.8117, 0.9667]]}, "structure_after_r2scan": {"lattice_angstrom": [[10.986, -0.101, -0.015], [-0.101, 11.178, 0.175], [-0.015, 0.175, 11.562]], "sites_fractional": [["Al", 0.7902, 0.9015, 0.5764], ["O", 0.6765, 0.4538, 0.4909], ["O", 0.5744, 0.2698, 0.5984], ["Al", 0.7753, 0.4933, 0.1009], ["O", 0.9208, 0.3525, 0.4663], ["O", 0.0043, 0.4962, 0.296], ["O", 0.1512, 0.3008, 0.1718], ["Zr", 0.2987, 0.18, 0.0532], ["O", 0.6614, 0.8743, 0.6898], ["O", 0.6998, 0.0225, 0.2333], ["O", 0.9422, 0.2301, 0.246], ["O", 0.6017, 0.2967, 0.1571], ["O", 0.3874, 0.7369, 0.7391], ["O", 0.5011, 0.9204, 0.8279], ["Zr", 0.771, 0.8562, 0.3058], ["Al", 0.5456, 0.967, 0.2304], ["Zr", 0.9765, 0.7214, 0.5375], ["O", 0.1732, 0.268, 0.9601], ["Al", 0.4159, 0.8964, 0.9647], ["Zr", 0.0057, 0.2343, 0.0772], ["O", 0.0549, 0.9179, 0.7859], ["Al", 0.1834, 0.2877, 0.6479], ["Al", 0.243, 0.4346, 0.1649], ["O", 0.2745, 0.8019, 0.9571], ["Zr", 0.7525, 0.2132, 0.2293], ["O", 0.2364, 0.3974, 0.7541], ["O", 0.4735, 0.3471, 0.3776], ["O", 0.6218, 0.5532, 0.103], ["O", 0.8847, 0.7996, 0.6755], ["Zr", 0.1978, 0.7945, 0.7839], ["Zr", 0.3693, 0.5506, 0.7613], ["O", 0.9449, 0.8639, 0.2166], ["O", 0.1556, 0.3937, 0.523], ["O", 0.5695, 0.3527, 0.8246], ["Al", 0.4472, 0.1776, 0.6175], ["Al", 0.8625, 0.378, 0.8622], ["O", 0.1879, 0.5336, 0.0552], ["Zr", 0.2639, 0.759, 0.4703], ["O", 0.4243, 0.8368, 0.5355], ["O", 0.6662, 0.1194, 0.8561], ["O", 0.013, 0.2612, 0.647], ["Zr", 0.5426, 0.4111, 0.9994], ["Al", 0.2525, 0.6826, 0.0656], ["O", 0.3756, 0.6646, 0.1576], ["O", 0.147, 0.7529, 0.6128], ["Al", 0.2867, 0.0728, 0.7993], ["Al", 0.6087, 0.3146, 0.4555], ["Zr", 0.546, 0.7161, 0.1407], ["Zr", 0.6234, 0.4378, 0.6724], ["O", 0.1654, 0.1482, 0.741], ["Al", 0.8204, 0.1048, 0.9431], ["O", 0.3124, 0.0348, 0.9454], ["O", 0.4632, 0.231, 0.985], ["Zr", 0.0061, 0.6669, 0.2475], ["Zr", 0.6042, 0.7503, 0.8218], ["Al", 0.5343, 0.2026, 0.8561], ["O", 0.6891, 0.2127, 0.3864], ["Zr", 0.2657, 0.0612, 0.3144], ["O", 0.2902, 0.9439, 0.7183], ["O", 0.9711, 0.3873, 0.989], ["O", 0.7831, 0.4158, 0.2364], ["O", 0.0909, 0.7039, 0.3993], ["O", 0.9147, 0.5541, 0.5571], ["O", 0.1355, 0.751, 0.1441], ["O", 0.7313, 0.7944, 0.1286], ["O", 0.4143, 0.5088, 0.9204], ["O", 0.5, 0.0325, 0.5972], ["O", 0.5797, 0.8161, 0.287], ["O", 0.4178, 0.1585, 0.7654], ["O", 0.4612, 0.0167, 0.3501], ["O", 0.8068, 0.197, 0.0593], ["O", 0.5172, 0.7548, 0.9712], ["Zr", 0.0749, 0.325, 0.358], ["O", 0.892, 0.8641, 0.4603], ["O", 0.8988, 0.2124, 0.8484], ["Zr", 0.0598, 0.9169, 0.0954], ["Zr", 0.3297, 0.4309, 0.4713], ["O", 0.8401, 0.6715, 0.3437], ["O", 0.8854, 0.6109, 0.1011], ["O", 0.7435, 0.4289, 0.9629], ["O", 0.3895, 0.3915, 0.1273], ["O", 0.6786, 0.911, 0.4626], ["O", 0.3372, 0.6073, 0.4504], ["O", 0.9761, 0.0599, 0.0148], ["O", 0.5822, 0.5913, 0.7538], ["O", 0.7942, 0.3875, 0.7121], ["O", 0.8283, 0.9774, 0.8524], ["O", 0.239, 0.8956, 0.3607], ["Al", 0.8341, 0.741, 0.03], ["Al", 0.7039, 0.0132, 0.7532], ["O", 0.2404, 0.4308, 0.3162], ["O", 0.1941, 0.6145, 0.8237], ["O", 0.1828, 0.0491, 0.1515], ["O", 0.4367, 0.4697, 0.621], ["Al", 0.5247, 0.9449, 0.4717], ["O", 0.1577, 0.1676, 0.3928], ["Al", 0.4666, 0.3038, 0.2332], ["Al", 0.9363, 0.4047, 0.6258], ["Zr", 0.8314, 0.4872, 0.3899], ["Al", 0.4373, 0.8949, 0.6814], ["O", 0.319, 0.2476, 0.5666], ["O", 0.3782, 0.174, 0.2138], ["O", 0.472, 0.9277, 0.1046], ["O", 0.9903, 0.4507, 0.7787], ["Al", 0.9084, 0.8424, 0.8259], ["O", 0.8209, 0.0453, 0.6427], ["O", 0.7753, 0.7418, 0.8859], ["Zr", 0.9802, 0.1076, 0.7339], ["Zr", 0.1306, 0.445, 0.891], ["O", 0.9686, 0.8128, 0.9728]]}, "run_times": ["r²SCAN and HSE06 on the channel's crystal in our DFT code (8 atoms): 26 s on 16 vCPUs (Intel Xeon).", "melt, quench and vibrations of the glass with PET-MAD, 6 runs (110 atoms): 1,083 to 4,447 s each on 4 vCPUs (AMD EPYC, Intel Xeon).", "r²SCAN relaxation of the glass in our DFT code, 6 runs (110 atoms): 102 to 348 s each on 16 vCPUs (AMD EPYC, Intel Xeon).", "levels of the glass in our DFT code, once with HSE06 and twice with dielectric-dependent PBE0, 6 runs (110 atoms): 188 to 1,112 s each on 16 vCPUs (AMD EPYC, Intel Xeon).", "melt and quench of the insulator on the channel with PET-MAD, 10 runs (225 atoms): 626 to 2,172 s each on 16 vCPUs (AMD EPYC, Intel Xeon).", "r²SCAN relaxation of the stack in our DFT code, 10 runs (225 atoms): 92 to 371 s each on 16 vCPUs (AMD EPYC, Intel Xeon)."]}